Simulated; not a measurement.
{"formula": "TlBO2", "space_group": "P4_1", "property": "point defect", "of": {"defect": "O vacancy", "site": ["O", "4a", 0.4614, 0.5149, 0.025]}, "method": {"name": "r²SCAN supercell at one k-point, searched from several starting structures in PBEsol, corrected for its size, and set against HSE06's band edges", "program": "VASP 6.6.1, with our DFT code for the band edges and the permittivity, and pydefect 0.10.1 for the correction", "known_error": "Seven anion vacancies' levels were 0.6 eV from measured ones on average; formation energies were 0.5 eV off for Schottky and Frenkel pairs, nearly all in halides, and a like calculation of neutral oxygen vacancies was 0.8 eV off."}, "notes": ["The band edges are HSE06's, by our DFT code, 3.8 eV apart. Aligned by the mean electrostatic potential, HSE06's valence-band top lies 0.40 eV below r²SCAN's, and its conduction-band bottom 0.20 eV above r²SCAN's, whose gap is 3.19 eV with the supercell's settings. These values leave out spin–orbit coupling, which narrows the ground state's gap by 0.13 eV. Unless it is said below, a deep level stays put while those edges move, so its depth changes by that edge's shift.", "The remaining notes are on the crystal's structure and ground state.", "The gap in r²SCAN is typically 20 to 30% too narrow, by our tests.", "With spin–orbit coupling a gap in r²SCAN is usually too narrow, so it needn't be nearer the real one than the gap without."], "caution": "Some of these results are doubtful; see the notes after them.", "values": {"stable_charges": null, "transition_levels": null, "formation_energy_with_fermi_level_at_valence_band_top_eV": null, "formation_energy_with_fermi_level_in_mid_gap_eV": null}, "structure": {"cell": {"a": 7.423, "c": 9.381}, "sites": [["Tl", "4a", 0.0253, 0.2624, 0], ["Tl", "4a", 0.2664, 0.732, 0.1598], ["B", "4a", 0.1376, 0.5386, 0.7349], ["B", "4a", 0.406, 0.4532, 0.8847], ["O", "4a", 0.0411, 0.4504, 0.2134], ["O", "4a", 0.212, 0.499, 0.8666], ["O", "4a", 0.2545, 0.5736, 0.622], ["O", "4a", 0.4614, 0.5149, 0.025]], "relaxed_in": "r²SCAN", "starting_structure": "a measured one from the Crystallography Open Database"}, "ground_state": {"method": "r²SCAN", "program": "our DFT code", "energy_above_hull_meV_per_atom": 0, "magnetic_order": "none"}, "notes_on_the_results": {"notes": ["Charges from +2 to 0 were calculated, in a supercell of 64 atoms whose images lie 10.5 Å apart. There, at one mean-value k-point, away from Γ, VASP relaxed nine defect structures with PBEsol, and then, with r²SCAN, the best at each charge that the defect held. A relaxation stops, often at its first step in the second functional, once it is predicted to gain under 4 meV more in the first or 8 meV in the second, and that gain is counted. One that runs out of steps may have up to 50 meV left. The size correction (after Kumagai and Oba) uses a static permittivity of 12.2 to 14.6 by axis. Of two sites it is on the one that is lowest at a charge of +2, by 0.36 eV in PBEsol. Its other charges were started only there, and on another site its levels may differ. Of the four sites that O has, only three were calculated.", "The defect's levels aren't settled, since at a charge of +1 the whole cell rearranged. Started from the same rearrangement, the perfect supercell gains nothing that matters in PBEsol, so the rearrangement is the defect's own, and reaches too far for this cell.", "The study goes on without counting those runs of the defect, so none of the numbers below is settled. That leaves no calculated state at a charge of +1, though one there may be stable. It may lie far lower, so any formation energy below may be far too high, and any charge beyond those that were calculated is a guess. As the Fermi level rises through the gap, the defect's charge goes from +2 to 0. (+2/0) isn't settled: at a charge of +1, a state that holds its electron may be missing. Whatever that state's energy, the charges +2 and 0 cross 2.94 eV above the valence-band top and 0.84 eV below the conduction-band bottom. The charge of 0 may not be stable at all, since the state at a charge of +1 may lie lower.", "At a charge of +2, its 2 nearest B (at first 1.45 Å away) move about 0.55 Å outwards. At a charge of 0, its 2 nearest B (at first 1.45 Å away) move about 0.3 Å inwards.", "Formation energy, not settled: 1.52 eV with the Fermi level in mid-gap (−2.27 eV at the valence-band top and 3.61 eV at the conduction-band bottom), under the conditions of growth that favour the defect most, with a chemical potential, counted from the element at 0 K, of −2.45 eV for O, in equilibrium with elemental Tl and solid Tl₂B₄O₇ from the Materials Project. Under the conditions that favour it least, it costs 1.35 eV more. Where the energy is below zero, the defect would form until it had moved the Fermi level.", "At a charge of +1 at least one starting structure didn't settle, or rearranged the whole cell, and is left out. It didn't settle on every site, so a lower one may have been missed. No run was made at a negative charge, since the search stops where PBEsol shows no level of the defect's own for more electrons, so such a state isn't ruled out. Not every starting structure settled in the search for a distortion that traps an electron at a charge of +2, so a lower state at a charge of +1 may have been missed.", "These further numbers aren't settled. A state at a charge of +1 isn't counted, since the whole cell rearranged. If it is counted, then by r²SCAN's own states, at +2, +1 and 0, (+2/+1) lies 1.07 eV below the conduction-band bottom, and (+1/0) lies 0.61 eV below the conduction-band bottom."]}, "run_times": {"this_property": ["Our DFT code, r²SCAN single point (32 atoms, 72 k-points): 20 s on 16 vCPUs (Intel Xeon).", "Our DFT code, HSE06 single point with band energies (32 atoms, 18 k-points, bands at 2 k-points): 3.2 min on 16 vCPUs (Intel Xeon).", "Our DFT code, r²SCAN single point with band energies (32 atoms, 32 k-points, bands at 4 k-points): 38 s on 4 vCPUs (Intel Xeon).", "Our DFT code, r²SCAN DFPT Γ-point phonons, permittivity and Born charges with their ground state (32 atoms, 3×3×3 k-mesh, further k-points of its own for the field's response): 3.1 min on 16 vCPUs (Intel Xeon).", "Our DFT code, r²SCAN DFPT Γ-point phonons with their ground state (32 atoms, 72 k-points): 4.0 min on 16 vCPUs (Intel Xeon).", "pydefect, finite-size charge corrections, 10 runs: 2 to 4 s each on 4 vCPUs, summing to 28 s.", "Its runs, timed or not, include those on the perfect crystal, and any on an element, but not those behind its hull of competing phases."]}}